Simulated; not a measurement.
{"formula": "SrPd2In4", "space_group": "Pnma", "property": "plasma frequency and Fermi velocity", "method": {"name": "r²SCAN", "program": "The DFT code and BoltzTraP2 26.3.1", "known_error": "In our tests on 28 metals, its plasma frequencies missed the measured ones by 13% in the median and were mostly too high, most of all in the magnets Fe and FeSn, at 1.7 and 2.6 times the measured."}, "notes": ["BoltzTraP2 interpolated the bands from 2860 irreducible k-points. The sums over the Fermi surface are at 300 K, without spin–orbit coupling. The plasma frequency is Drude's, unscreened. All electrons are taken to have one mean free path λ, which isn't calculated. Correlations that make electrons heavier are left out."], "values": {"plasma_frequency_eV": 4.21, "rms_fermi_velocity_1e5_m_per_s": 6.18, "resistivity_times_mean_free_path_1e-16_ohm_m2": 18.2, "lowest_plasma_frequency_eV": 2.84, "highest_plasma_frequency_eV": 5.64, "resistivity_times_mean_free_path_along_best_axis_1e-16_ohm_m2": 10.8, "resistivity_times_mean_free_path_along_worst_axis_1e-16_ohm_m2": 36.4}, "structure": {"cell": {"a": 18.586, "b": 4.647, "c": 7.296}, "sites": [["Sr", "4c", 0.1399, 0.25, 0.0266], ["Pd", "4c", 0.2172, 0.25, 0.5385], ["Pd", "4c", 0.4625, 0.25, 0.7522], ["In", "4c", 0.0706, 0.25, 0.4911], ["In", "4c", 0.3067, 0.25, 0.2363], ["In", "4c", 0.3144, 0.25, 0.8317], ["In", "4c", 0.4655, 0.25, 0.3447]], "relaxed_in": "r²SCAN", "starting_structure": "a calculated one from the Alexandria database"}, "ground_state": {"method": "r²SCAN", "program": "dft", "energy_above_hull_meV_per_atom": 28, "magnetic_order": "none"}, "notes_on_the_results": {"notes": ["The plasma frequency is 5.64 eV along b, 3.64 along c and 2.84 along a, with a root mean square of 4.21. On their own k-mesh, these sums have 0.40 states per eV and atom at the Fermi level.", "The resistivity times λ is 10.8 × 10⁻¹⁶ Ω m² along b, 22.3 along c and 36.4 along a, with a harmonic mean of 18.2."]}, "run_times": {"this_property": ["r²SCAN single point with band energies, 16 runs (28 atoms, 84 k-points): from 59 s (bands at 33 k-points) to 5.7 min (bands at 320 k-points) on 16 vCPUs, summing to 51 min.", "BoltzTraP2, band interpolation and Boltzmann transport, 6 runs (28 atoms): from 3 s (20 bands, 72 irreducible k-points) to 57 s (19 bands, 2,860 irreducible k-points) on 4 vCPUs, summing to 90 s.", "Together these used 14 vCPU-hours."]}}